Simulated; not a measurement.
{"formula": "ZrTiBi", "space_group": "I4/mmm", "property": "surface energy and work function", "of": {"face": "(1 1 0)", "termination": "half a plane of Ti, with ZrBi at 1.46 Å beneath it as cut"}, "method": {"name": "r²SCAN on a slab", "program": "dft", "known_error": "In our r²SCAN tests on four faces of Fe and Ni, work functions were 0.25 to 1.0 eV too low, and Fe's mean surface energy matched measurement; other magnets' are untested."}, "notes": ["The slab was started in the crystal's magnetic order, and no other was tried at the face.", "The surface stress is rough: in our test on one face of a metal, it went from 0.8 to 1.9 N/m with the mesh and the thickness.", "The moments are sizes, for each element's outermost atoms, however deep those lie. Each is within a sphere whose radius is about 0.4 of its atom's shortest bond, so a change in that bond at the face changes the value by that alone.", "The cut leaves half of one plane on each side, and a face that ends in a whole plane can have very different values.", "The slab is bare and stoichiometric. A learned potential (PET-OMat) chose its cut and starting positions, from which r²SCAN relaxed it, with its middle held. A reconstruction may have been missed, and no other thickness was tried.", "The values leave out spin–orbit coupling."], "caution": "Some of these results are doubtful; see the notes after them.", "structure": {"cell": {"a": 4.101, "c": 15.692}, "sites": [["Zr", "4e", 0, 0, 0.1757], ["Ti", "4c", 0, 0.5, 0], ["Bi", "4e", 0, 0, 0.367]], "relaxed_in": "r²SCAN", "starting_structure": "a calculated one from the Open Quantum Materials Database", "slab": {"atoms": 24, "thickness_A": 11.7, "surface_cell": {"a": 5.77, "b": 8.36, "gamma": 110.2}}}, "values": {"surface_energy_J_per_m2": 1.05, "work_function_eV": 3.24, "tensile_surface_stress_averaged_over_directions_N_per_m": 2.2, "outer_atoms_move_out_from_slab_middle_A": {"Ti": -0.7}, "moment_within_spheres_of_topmost_atoms_μB": {"Ti": 1.32}, "their_moment_within_spheres_in_the_crystal_μB": {"Ti": 0.85}}, "ground_state": {"method": "r²SCAN", "program": "dft", "energy_above_hull_meV_per_atom": 9, "magnetic_order": "antiferromagnetic"}, "notes_on_the_results": {"notes": ["Relaxing forms new Ti–Ti bonds of 2.59 Å in place of severed ones.", "It moves Ti atoms by up to 1.7 Å, so the values are of a face that has rearranged, and may no longer end as it was cut.", "The cut breaks 8.8 Ti–Bi (2.93 Å), 8.8 Ti–Ti (2.89 to 2.91 Å), 8.8 Zr–Bi (2.99 Å), 8.8 Zr–Ti (3.44 Å) and 4.4 Zr–Zr (3.73 Å) bonds per nm², for the two new faces together.", "Another cut of this face gives 1.16 J/m², as the mean of its two sides.", "The remaining notes are on the crystal's structure and ground state.", "Only some starts reach its moments, and DFT often gives such a metal moments that the real one lacks, so this one's may not be real.", "In its magnetic order, a distortion strains the crystal by up to 0.4%, which is averaged out in the structure that is given."]}, "run_times": {"this_property": ["The learned potential PET-OMat, first guess at the structure, which DFT may not use (12 atoms): 8 s on 4 vCPUs (AMD EPYC).", "The learned potential PET-OMat, screening and relaxations of candidate slabs, 3 runs (at most 96 atoms): from 40 s (1 face) to 3.9 min (12 faces) on 16 vCPUs, summing to 7.0 min.", "r²SCAN relaxation in a fixed cell, 7 runs (spin-polarised, cell with vacuum): from 1.8 min (24 atoms, 49 k-points, 6 steps) to 36 min (36 atoms, 25 k-points, 10 steps) on 16 vCPUs (Intel Xeon), summing to 88 min.", "r²SCAN single point, 9 runs (spin-polarised): from 43 s (12 atoms, 1,200 k-points) to 16 min (36 atoms, 49 k-points, cell with vacuum) on 16 vCPUs, summing to 52 min.", "Together these used 39 vCPU-hours.", "These runs were for 6 cuts of its faces together."]}}